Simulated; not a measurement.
{"formula": "Mg3PtAu", "space_group": "Fmmm", "property": "optical response and colour of a metal", "method": {"name": "r²SCAN", "program": "dft", "known_error": "In our tests on 21 metals, its reflectance near 633 nm missed the measured one by 4 percentage points in the median, but by 19 to 28 in copper, TiN and AuAl₂, and in an earlier test by 38 in VN."}, "notes": ["The spectrum is that of independent particles, without local fields or spin–orbit coupling. The free electrons' damping isn't calculated, but taken as 0.1 eV. The transitions between bands are smeared by 0.1 eV, and their lifetimes, which would smooth peaks and dips, are left out.", "A reflectance is a flat surface's at normal incidence, and the colour is that of its mirror reflection in daylight. They and ε are means over polarisations. The film is free-standing and has that mean ε, and the sunlight is AM1.5G. The sphere is far smaller than the wavelength, and a value for a range is a mean over photon energy.", "r²SCAN puts the filled d bands of Au too high, so any transitions from them begin too low, in a true metal by some tenths of an eV.", "The lowest plasmon is taken as the first energy at which ε₁ rises through zero with an ε₂ under 2, or under 5 if that zero is sharp. The strongest peak of energy loss can lie far higher. Over 8 eV ε₁ often grazes zero, so the plasmon can be many eV wide, and another zero could have counted. Its energy hasn't been tested against measurement."], "structure": {"cell": {"a": 5.741, "b": 8.632, "c": 14.903}, "sites": [["Mg", "8i", 0, 0, 0.1937], ["Mg", "16m", 0, 0.1919, 0.3977], ["Pt", "8f", 0.25, 0.25, 0.25], ["Au", "8g", 0.2307, 0, 0]], "relaxed_in": "r²SCAN", "starting_structure": "a calculated one from the Alexandria database"}, "values": {"unscreened_plasma_energy_of_free_electrons_eV": 5.83, "least_unscreened_plasma_energy_over_polarisations_eV": 5.52, "polarisation_of_plasmon_and_onset": "none, as they are those of the mean ε", "lowest_plasmon_eV": 9.09, "interband_onset_eV": null, "reflectance_percent": {"450 nm": 67, "550 nm": 69, "633 nm": 71, "650 nm": 71}, "permittivity_at_633_nm": {"ε1": -13, "ε2": 13}, "interband_ε2": {"0.5 eV": 96, "0.75 eV": 34, "1 eV": 18, "1.25 eV": 18, "1.5 eV": 20, "2 eV": 12, "3 eV": 6.9, "5 eV": 4.2}, "plasmonic_quality_−ε1/ε2_at_633_nm": 1.0, "colour_CIELAB": {"L*": 87, "a*": 0, "b*": 2, "C*": 2}, "sunlight_absorbed_by_an_opaque_piece_percent": 27, "daylight_through_a_10_nm_film_percent": 33, "width_of_hyperbolic_range_eV": 0.0, "absorption_of_a_small_sphere_in_water_um2_per_um3": {"400 to 700 nm": 22, "700 to 1350 nm": 4.6}, "mean_interband_ε2_from_800_to_2500_nm": 30}, "ground_state": {"method": "r²SCAN", "program": "dft", "energy_above_hull_meV_per_atom": 37, "magnetic_order": "none"}, "notes_on_the_results": {"notes": ["The free electrons' plasma energy is 5.83 eV (5.5 along a, 5.9 along b and 6.1 along c). With the transitions between bands, the lowest plasmon lies at 9.09 eV, where the mean ε₁ rises through zero and ε₂, with the free electrons' part, is 1.8.", "The mean ε₂ of the transitions between bands is already over 1 at 0.3 eV, the lowest energy that is looked at, so no onset is given. A clear window, in which it stays under 1 just above the plasmon, is looked for only where the plasmon lies under 5 eV.", "At 633 nm, by axis, ε is −2.0 + 15i along a, −18 + 14i along b and −19 + 9.4i along c. Depending on the polarisation, it reflects 52% along a, 77% along b and 83% along c, a contrast of 31 points.", "The absorption of a small sphere of it in water has no strong, clear peak between 0.5 and 5 eV, but rises to 112 μm² per μm³ by 5 eV. The sphere's plasmon needs ε₁ near −3.5 and a small ε₂.", "From 7.55 eV to 8 eV, the highest that is looked at, ε₁ is negative for one polarisation and positive for another, and that is the widest of several such stretches. But to count as hyperbolic it has to be larger in size than ε₂ in both, and no such range is 0.05 eV wide. Within that stretch it comes nearest at 7.80 eV, where ε is −0.67 + 1.8i along a, −0.06 + 2.2i along b and 0.22 + 2.2i along c."]}, "run_times": {"this_property": ["r²SCAN single point with independent-particle optics (10 atoms, 300 k-points, 150-point k-mesh for the optics, 134 bands, k·p interpolation between the k-points): 1.8 min on 4 vCPUs (AMD EPYC)."]}}